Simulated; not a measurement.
{"property": "core-level binding energies and their shifts (XPS)", "surface": "bare Rh(111)", "species": "SiMeCl3 (trichloro(methyl)silane), after a reaction on the surface. It is split into CH3Cl2Si (bonded to the surface's Rh) and Cl (bonded to the surface's Rh). Within the adsorbate 1 Si–Cl bond opened.", "structure_from": "r²SCAN+rVV10 in our DFT code relaxed it, after a search with a learned potential. That search was for the whole adsorbate and met this product on the way, so other products may lie lower, and the barrier to it wasn't calculated. In that functional it lies at -2.69 eV from the clean slab and the free adsorbate.", "series": ["Core levels of the products of the adsorption of the methylchlorosilanes on bare Rh(111), changing the number of Cl", "Core levels of the products of the adsorption of SiMeCl3 on the close-packed faces of bare metals, changing the metal"], "slab": "The slab was cut from the bulk crystal, with 4 atomic layers. The lowest 2 are held at the bulk's places. Here its cell has 64 Rh, Si, C, 3 H and 3 Cl in all, on 0.99 nm², which makes 1.01 of the added species per nm².", "definition": "A binding energy is the energy that takes one electron out of that atom's core shell, with the other electrons relaxed and the nuclei held, as in the main line of an X-ray photoelectron spectrum (XPS). It counts from the Fermi level. For a shift from a gas, the clean face's work function is added. A shift is this line less the other, so that a positive one is a higher binding energy. Its initial-state part is the change in the depth of the shell's Kohn–Sham level without a hole, and its final-state part is the rest, which is negative where the hole is better screened. Satellites, multiplets and vibrations are left out.", "method": "Plane-wave PAW DFT in VASP 6.6.1, in r²SCAN, RPBE and PBEsol, all on that one structure, with a cutoff of 450 eV, real-space projectors, Gaussian smearing of 0.15 eV, a Γ-centred 3×3 mesh, and the Coulomb kernel cut off across the vacuum. The PAW files are Rh, Si_GW, C, H and Cl_GW. Each energy is the difference of two self-consistent total energies, with and without the hole (ΔSCF). The hole is spherical and has no spin, and the rest of the core is frozen. The runs have no spin. The electron goes to the Fermi level. Our own classical correction, for a charge and its mirror image with the calculated dipole, takes out the repulsion of the hole's periodic images. Charges are Bader's, from critic2, and count the hole's own. They're only a rough guide to a shift, since a hole makes its atom's basin swell, and the border between two atoms of one element moves easily. So a species' gain of Bader electrons overstates what the hole draws from the slab, most of all where its atom is bonded to the surface. A bond here is a distance within about 0.4 Å of the sum of two covalent radii. For H that is 0.3 Å, so a line's fragment may be named without an H that bridges to the surface.", "scale": "The calculation gives only differences, so each functional is made to match one measured line of each element, which no shift depends on: Si 2p3/2 at 107.1 eV in SiH4 gas (our estimate from the 107.3 eV that Ozaki et al., 2016 give for Si 2p, which we take for the doublet's centre); Cl 2p3/2 at 207.39 eV in HCl gas (as given by Beach, 1985); C 1s at 290.84 eV in CH4 gas (as given by Wang and Chong, 2025); Rh 3d5/2 at 307.2 eV from the Fermi level in rhodium (as given by the X-Ray Data Booklet).", "known_errors": "Our lab check was on faces of metals, clean and with atoms or small molecules. r²SCAN missed 19 measured shifts of the substrate's own top atoms by 0.07 eV on average, or 20% of their mean size (RPBE by 0.06 eV and PBEsol by 0.06 eV), and by 0.1 at most, and had the right sign in 15 of the 15 of 0.2 eV or more. It missed 34 binding energies by 0.20 eV on average, or 0.05% (RPBE by 0.26 eV and PBEsol by 0.27 eV), and by 0.7 at most. In a change of those from one species or surface to another it missed by 0.29 eV, or 23% of the changes' mean size. That met our own marks. It had no case like this one, with such a species on this sort of substrate, so these values' errors may be larger. On the molecules by which we chose the PAW files, r²SCAN's shifts differed on average from those of all-electron PySCF, whose whole core relaxes, by 0.18 eV for Si (7%; 6 molecules; 0.11 eV in the final-state part alone), 0.09 eV for Cl (3%; 7 molecules; 0.03 eV in the final-state part alone) and 0.05 eV for C (1%; 10 molecules; 0.03 eV in the final-state part alone). No all-electron calculation has tested the frozen core of Rh. In tests on Al, Cu or Ru, a line moved by 0.02 eV on average and 0.07 at most with the holes twice as far apart, at the same coverage (6 holes, in PBEsol); by 0.01 eV on average and 0.02 at most with a finer k-mesh (6 holes, in PBEsol); by 0.04 eV on average and 0.14 at most with a cutoff of 600 eV and exact projectors (6 holes, in r²SCAN). At the top of a tall species the holes' distance moved one by 0.11 eV. No thicker slab of a metal was tested. No shift of a surface species from a free molecule was checked against measurements, and such a one also has the error of the face's vacuum level. The lines are for this coverage, and include the field of the species in the other cells. In three PBEsol tests outside metals, a quarter of the coverage moved a line by 0.14 to 0.37 eV, or 14 to 27% of the species' change to the vacuum level. A line also depends on its structure: bonds 0.02 Å shorter moved one molecule's Hf 4f by 0.22 eV.", "substrate": {"about": "Its own lines are of a hole in a supercell of 64 atoms of the bulk crystal, at the slab's calculated lattice. The scales' crystals have lattices of their own, so even a pure metal's line can differ a little from the one that sets its scale.", "binding_energy_eV": {"Rh 3d5/2": {"r²SCAN": 307.22, "RPBE": 307.22, "PBEsol": 307.22}}, "clean_face's_work_function_eV": {"r²SCAN": 5.14, "RPBE": 4.97, "PBEsol": 5.29}, "work_function_with_the_species_in_r²SCAN_eV": 4.63}, "lines": [{"line": "Si 2p3/2", "atom": "Si1", "which_is": "Si in CH3Cl2Si, bonded to C and 2 Cl, and to Rh of the surface", "atoms_like_it_with_itself": 1, "bond_lengths_ang": {"C": [1.86], "Cl": [2.17, 2.17], "surface Rh": [2.22]}, "height_over_the_clean_face's_outermost_heavy_atom_ang": 2.2, "binding_energy_eV": {"r²SCAN": 100.89, "RPBE": 100.86, "PBEsol": 100.87}, "shifts": [{"from": "free SiMeCl3's Si bonded to C and 3 Cl", "eV": {"r²SCAN": -3.13, "RPBE": -3.1, "PBEsol": -2.84}, "initial-state_part_in_r²SCAN_eV": -0.37, "final-state_part_in_r²SCAN_eV": -2.76}], "in_r²SCAN": {"bader_charge_without_and_with_the_hole_e": [2.31, 1.3], "species'_gain_of_bader_electrons_with_the_hole": 1.26, "correction_for_the_hole's_images_already_included_eV": -0.02}}, {"line": "Cl 2p3/2", "atom": "Cl2", "which_is": "Cl, bonded to 3 Rh of the surface", "atoms_like_it_with_itself": 1, "bond_lengths_ang": {"surface Rh": [2.4, 2.43, 2.45]}, "height_over_the_clean_face's_outermost_heavy_atom_ang": 1.9, "binding_energy_eV": {"r²SCAN": 198.64, "RPBE": 198.72, "PBEsol": 198.77}, "shifts": [{"from": "free SiMeCl3's Cl bonded to Si", "eV": {"r²SCAN": -2.5, "RPBE": -2.49, "PBEsol": -2.2}, "initial-state_part_in_r²SCAN_eV": 1.03, "final-state_part_in_r²SCAN_eV": -3.53}], "in_r²SCAN": {"bader_charge_without_and_with_the_hole_e": [-0.41, -0.01], "species'_gain_of_bader_electrons_with_the_hole": 0.65, "correction_for_the_hole's_images_already_included_eV": 0.0}}, {"line": "C 1s", "atom": "C3", "which_is": "C in CH3Cl2Si, bonded to 3 H and Si", "atoms_like_it_with_itself": 1, "bond_lengths_ang": {"H": [1.09, 1.09, 1.09], "Si": [1.86]}, "height_over_the_clean_face's_outermost_heavy_atom_ang": 3.7, "binding_energy_eV": {"r²SCAN": 284.03, "RPBE": 284.08, "PBEsol": 284.01}, "shifts": [{"from": "free SiMeCl3's C bonded to 3 H and Si", "eV": {"r²SCAN": -1.73, "RPBE": -1.79, "PBEsol": -1.63}, "initial-state_part_in_r²SCAN_eV": 0.26, "final-state_part_in_r²SCAN_eV": -1.99}], "in_r²SCAN": {"bader_charge_without_and_with_the_hole_e": [-0.75, -1.41], "species'_gain_of_bader_electrons_with_the_hole": 0.75, "correction_for_the_hole's_images_already_included_eV": -0.14}}, {"line": "Cl 2p3/2", "atom": "Cl4", "which_is": "Cl in CH3Cl2Si, bonded to Si, and to Rh of the surface", "atoms_like_it_with_itself": 2, "bond_lengths_ang": {"Si": [2.17], "surface Rh": [2.53]}, "height_over_the_clean_face's_outermost_heavy_atom_ang": 2.6, "binding_energy_eV": {"r²SCAN": 199.07, "RPBE": 199.06, "PBEsol": 199.05}, "shifts": [{"from": "free SiMeCl3's Cl bonded to Si", "eV": {"r²SCAN": -2.08, "RPBE": -2.15, "PBEsol": -1.93}, "initial-state_part_in_r²SCAN_eV": 0.81, "final-state_part_in_r²SCAN_eV": -2.89}], "in_r²SCAN": {"bader_charge_without_and_with_the_hole_e": [-0.67, -0.08], "species'_gain_of_bader_electrons_with_the_hole": 0.69, "correction_for_the_hole's_images_already_included_eV": -0.03}}, {"line": "Rh 3d5/2", "atom": "Rh5", "which_is": "surface Rh bonded to 9 Rh, and to Cl of the species", "atoms_like_it_with_itself": 5, "bond_lengths_ang": {"Rh": "2.62 to 2.77", "species Cl": [2.45]}, "height_over_the_clean_face's_outermost_heavy_atom_ang": 0.0, "binding_energy_eV": {"r²SCAN": 306.85, "RPBE": 306.85, "PBEsol": 306.86}, "shifts": [{"from": "the substrate's own line", "eV": {"r²SCAN": -0.36, "RPBE": -0.37, "PBEsol": -0.35}, "initial-state_part_in_r²SCAN_eV": -0.42, "final-state_part_in_r²SCAN_eV": 0.06}], "in_r²SCAN": {"bader_charge_without_and_with_the_hole_e": [0.07, -0.06], "range_of_the_like_atoms'_initial-state_shifts_from_this_one_eV": [-0.03, 0.07], "correction_for_the_hole's_images_already_included_eV": 0.0}}, {"line": "Rh 3d5/2", "atom": "Rh6", "which_is": "surface Rh bonded to 9 Rh, and to Si of the species", "atoms_like_it_with_itself": 1, "bond_lengths_ang": {"Rh": "2.64 to 2.72", "species Si": [2.22]}, "height_over_the_clean_face's_outermost_heavy_atom_ang": 0.1, "binding_energy_eV": {"r²SCAN": 307.21, "RPBE": 307.16, "PBEsol": 307.11}, "shifts": [{"from": "the substrate's own line", "eV": {"r²SCAN": -0.01, "RPBE": -0.06, "PBEsol": -0.11}, "initial-state_part_in_r²SCAN_eV": -0.36, "final-state_part_in_r²SCAN_eV": 0.35}], "in_r²SCAN": {"bader_charge_without_and_with_the_hole_e": [-0.57, -0.6], "correction_for_the_hole's_images_already_included_eV": 0.0}}], "agreement_of_the_functionals": {"shifts_whose_sign_they_agree_on": 5, "shifts_whose_sign_they_disagree_on": 0, "other_shifts_within_0.1_eV_of_zero_in_one_or_more": 1, "their_mean_span": "0.18 eV, or 11% of the shifts' mean size"}, "clean_face's_top_atoms'_binding_energies_in_r²SCAN_eV": ["Rh bonded to 9 Rh, 0.0 Å deep: 306.79", "Rh bonded to 12 Rh, 2.2 Å deep: 307.41"], "structure": {"about": "In Å, with z along the outward normal. The atoms with lines are numbered, and the rest of the species and the slab's nearest atoms follow.", "cell_ang": [[10.714, 0.0, 0.0], [-5.357, 9.279, 0.0], [0.0, 0.0, 22.0]], "atoms": ["Si1 0.00 0.00 0.00", "Cl2 4.82 1.25 -0.33", "C3 -0.97 -0.51 1.50", "Cl4 1.99 -0.77 0.38", "Rh5 4.82 -0.38 -2.16", "Rh6 -0.57 -0.34 -2.12", "H -1.13 -1.59 1.47", "H -1.95 -0.02 1.47", "H -0.45 -0.24 2.42", "Cl 0.46 2.09 0.37", "Rh 6.18 2.01 -2.16", "Rh 3.44 2.02 -2.16", "Rh 0.77 2.03 -2.12", "Rh 2.13 -0.38 -2.12", "Rh 4.80 -1.86 -4.32", "Rh -3.21 -0.36 -2.20", "Rh 6.15 -2.66 -2.20", "Rh 3.47 -2.68 -2.21", "Rh -1.90 -2.65 -2.19", "Rh 6.14 0.44 -4.35", "Rh 3.45 0.44 -4.32", "Rh -1.92 1.99 -2.20", "Rh 0.79 0.44 -4.32", "Rh 0.77 -2.68 -2.21", "Rh -1.89 0.44 -4.35", "Rh -0.55 -1.88 -4.35", "Rh 4.79 -4.95 -2.21"]}, "run_times": ["the ground state of a slab in VASP, in PBEsol and then RPBE and then r²SCAN (72 atoms): 2,267 s on 16 vCPUs (Intel Xeon).", "a core hole of a slab in VASP, in PBEsol and then RPBE and then r²SCAN, 6 runs (72 atoms): 2,156 to 3,629 s each on 16 vCPUs (AMD EPYC)."]}